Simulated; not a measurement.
{"material": "Ru(0001) on CaWO₄(001) (scheelite structure)", "family": "metal films on oxides and halides", "design": {"metal": "Ru(0001)", "substrate": "CaWO4(001)"}, "interface": "Ru(0001) on CaWO₄(001) (scheelite structure)", "metal_structure": "hcp", "model": "A clean film on a clean face, at 0 K. It is strained to a common cell with at least six of its atoms to a layer, and never to a smaller one or a multiple of that, even where the two lattices match, so it usually meets the face at many different sites. The work of adhesion is the work to part them, or twice the metal's surface energy if that is less. The contact angle follows from it by the Young–Dupré equation.", "method": "r²SCAN+rVV10 with PAW at 450 eV, in the DFT code. The learned potential PET-MAD searched for the face's reconstruction and the film's placing, and DFT relaxed the lowest that it found, with the ceramic's lower half held and the film's outer layers rigid. There is no dipole correction. Each material's crystal and surface energy, and an insulator's band edges, were calculated once beforehand, and aren't among this design's timed runs.", "check_against_measurements": {"summary": "The work of adhesion was compared with published wetting, mostly read at second hand (Harding 1970, Ogino 1973, Li 1992, Gladkikh 2015, and others). Nearly all is of liquid drops, whose works were divided by 0.78, the median ratio of the liquids' measured tensions to the calculated surface energies. On 46 pairs, changes were 0.73 J/m² off, against 0.84 for predicting none, but changes of substrate alone were no better than predicting none, and Fe, Co and Ni on silica came out about 1 J/m² too low. So the least change is supported only for a change of metal. A single contact angle, fitted to all pairs, does better, at 0.60. Pairs that reacted in the laboratory were left out, though some are allowed here, such as Ti on MgO. The angle was not scored, and the height and the barrier are unchecked. Three pairs that were found later, on Y₂O₃ and BaTiO₃, were missed by 0.4 to 0.6 J/m², and leave those figures nearly as they are. Only 16 of the listed crystals were compared, so the rest are unchecked, as are films of Sb, Bi and compounds.", "properties": {"work of adhesion": {"bar": "missed, with an error in a change of 0.73 J/m² where at most 0.45 was allowed, and 73% of signs right where 80% were needed", "least_change_taken_as_resolved": "0.8 J/m²"}}, "failed": {"a work of adhesion's change between two substrates": "an error in a change of 0.68 J/m², against a bar of 0.45 and 0.60 for predicting no change"}}, "warnings": ["There is no Hubbard U, and no spin unless the metal is a magnet, so electrons that pass to the oxide's cations are poorly described."], "work_of_adhesion_J_per_m2": 0.96, "work_to_part_J_per_m2": 0.96, "work_to_part_before_sides_relax_J_per_m2": 1.56, "work_to_part_by_PET_MAD_J_per_m2": 0.49, "given_back_as_sides_relax_J_per_m2": {"film": 0.08, "ceramic": 0.53}, "contact_angle_degrees": 135, "metal_surface_energy_J_per_m2": 3.24, "ceramic_surface_energy_mean_of_both_faces_J_per_m2": 0.75, "first_layer_above_highest_ceramic_atom_angstrom": 1.8, "first_layer_to_nearest_ceramic_atom": {"Ru–O": {"least_angstrom": 2.08, "mean_angstrom": 2.49, "film_atoms": 13, "film_atoms_near_the_least": 6, "near_means_within_angstrom": 0.35}, "Ru–Ca": {"least_angstrom": 3.11, "mean_angstrom": 3.68, "film_atoms": 13, "film_atoms_near_the_least": 3, "near_means_within_angstrom": 0.35}, "Ru–W": {"least_angstrom": 2.88, "mean_angstrom": 3.43, "film_atoms": 13, "film_atoms_near_the_least": 5, "near_means_within_angstrom": 0.35}}, "in_the_top_angstrom_of_a_cell_of_the_bare_face": "2 O", "area_angstrom2": 81.6, "film_principal_strains": [0.0583, -0.057], "angle_as_laid_between_film_shortest_in_plane_bond_and_face_shortest_repeat_degrees": 8.1, "k_mesh": [4, 3, 1], "electron_barrier_with_HSE06_edges_eV": 1.41, "ceramic_HSE06_gap_on_its_mesh_eV": 5.69, "barrier_range_over_the_middle_atoms_eV": 0.47, "barrier_definition": "The bulk's HSE06 conduction edge, lined up on the electrostatic potential at the slab's middle atoms, less the slab's r²SCAN+rVV10 Fermi level. The range is the span of those atoms' line-ups. That span is between single sites of a thin, relaxed slab, and isn't the mean's error. In 173 test designs the innermost atoms alone moved the mean by at most about 0.25 eV.", "bulk_HSE06_and_r2SCAN_edges_seconds_on_16_CPUs": 57, "crystals": ["CaWO₄ is indexed in I41/a, with a = 5.217 Å, c = 11.261 Å, as DFT relaxed it. It started from the Crystallography Open Database's entry 9009627, which PET-MAD relaxed first."], "structure_relaxed_by_PET_MAD": {"cell_angstrom": [[5.217, 5.217, 0.0], [-5.217, 10.433, 0.0], [0.0, 0.0, 29.834]], "elements": ["O", "O", "O", "O", "O", "O", "Ca", "Ca", "Ca", "W", "W", "W", "O", "O", "O", "O", "O", "O", "O", "O", "O", "O", "O", "O", "Ca", "Ca", "Ca", "W", "W", "W", "O", "O", "O", "O", "O", "O", "O", "O", "O", "O", "O", "O", "Ca", "Ca", "Ca", "W", "W", "W", "O", "O", "O", "O", "O", "O", "O", "O", "O", "O", "O", "O", "Ca", "Ca", "Ca", "W", "W", "W", "O", "O", "O", "O", "O", "O", "Ru", "Ru", "Ru", "Ru", "Ru", "Ru", "Ru", "Ru", "Ru", "Ru", "Ru", "Ru", "Ru", "Ru", "Ru", "Ru", "Ru", "Ru", "Ru", "Ru", "Ru", "Ru", "Ru", "Ru", "Ru", "Ru", "Ru", "Ru", "Ru", "Ru", "Ru", "Ru", "Ru", "Ru", "Ru", "Ru", "Ru", "Ru", "Ru", "Ru", "Ru", "Ru", "Ru", "Ru", "Ru", "Ru", "Ru", "Ru", "Ru", "Ru", "Ru", "Ru"], "positions_angstrom": [[-1.148, 11.318, 5.5], [4.069, 6.101, 5.5], [-1.148, 6.101, 5.5], [1.153, 4.341, 5.501], [1.153, 9.557, 5.501], [-4.063, 9.557, 5.501], [2.61, 2.612, 6.505], [2.61, 7.829, 6.505], [-2.606, 7.829, 6.505], [0.002, 0.004, 6.503], [0.002, 5.221, 6.503], [0.002, 10.437, 6.503], [-0.913, 14.364, 7.402], [-0.913, 3.931, 7.402], [-0.913, 9.147, 7.402], [0.915, 1.295, 7.402], [0.915, 6.512, 7.402], [0.915, 11.728, 7.402], [-1.743, 11.683, 8.287], [3.473, 6.466, 8.287], [-1.743, 6.466, 8.287], [1.745, 3.975, 8.285], [1.745, 9.191, 8.285], [-3.472, 9.191, 8.285], [0.001, 2.611, 9.237], [0.001, 7.827, 9.237], [0.001, 13.044, 9.237], [-2.607, 10.436, 9.245], [2.61, 5.219, 9.245], [-2.607, 5.219, 9.245], [3.867, 4.403, 10.221], [-1.349, 4.403, 10.221], [-1.349, 9.62, 10.221], [-3.867, 11.247, 10.221], [1.349, 6.03, 10.221], [1.349, 11.247, 10.221], [1.308, 3.413, 11.178], [1.292, 8.64, 11.174], [-3.895, 8.63, 11.165], [-1.304, 12.237, 11.175], [3.901, 7.018, 11.158], [-1.302, 7.008, 11.173], [0.002, -0.001, 12.094], [-0.014, 5.205, 12.102], [0.013, 10.449, 12.081], [2.611, 2.608, 12.095], [2.596, 7.818, 12.075], [-2.591, 7.834, 12.088], [-3.387, 11.759, 13.062], [1.79, 6.563, 13.054], [1.868, 11.761, 13.072], [3.392, 3.888, 13.068], [-1.864, 3.887, 13.058], [-1.756, 9.093, 13.04], [0.789, 3.803, 14.172], [0.711, 9.071, 14.404], [-4.336, 9.093, 14.087], [-0.81, 11.869, 14.179], [4.374, 6.532, 14.093], [-0.645, 6.427, 14.34], [-2.52, 10.417, 14.853], [2.523, 5.228, 14.843], [-2.624, 5.205, 14.894], [-0.044, 2.536, 15.119], [-0.033, 7.76, 15.367], [0.031, 13.133, 15.125], [1.27, 1.515, 15.879], [1.437, 6.87, 16.177], [1.372, 12.168, 15.88], [-1.211, 14.243, 15.882], [-1.455, 3.44, 15.836], [-1.626, 8.508, 15.89], [2.971, 6.209, 18.007], [1.797, 3.792, 18.032], [0.706, 1.395, 17.897], [4.49, 4.176, 17.908], [1.354, 8.241, 17.921], [0.243, 5.801, 17.96], [-1.056, 3.407, 17.874], [-0.213, 10.235, 17.997], [-1.405, 7.84, 17.874], [2.605, 10.619, 18.062], [-1.816, 12.192, 18.022], [-2.992, 9.815, 18.061], [1.017, 12.612, 17.889], [2.931, 7.77, 20.056], [1.679, 5.332, 20.075], [0.431, 2.899, 20.01], [4.53, 5.741, 19.973], [1.266, 9.732, 20.062], [0.071, 7.335, 20.027], [-1.062, 4.937, 20.007], [-0.269, 11.772, 20.042], [-1.464, 9.355, 20.065], [-2.709, 6.974, 20.052], [3.345, 3.35, 20.08], [-3.15, 11.355, 20.073], [0.82, 14.144, 20.011], [3.031, 6.228, 22.206], [1.827, 3.82, 22.206], [0.623, 1.412, 22.206], [4.636, 4.221, 22.206], [1.426, 8.234, 22.206], [0.222, 5.826, 22.206], [-0.982, 3.419, 22.206], [-0.179, 10.24, 22.206], [-1.383, 7.833, 22.206], [2.63, 10.642, 22.206], [-1.784, 12.247, 22.206], [-2.988, 9.839, 22.206], [1.025, 12.648, 22.206], [2.897, 7.699, 24.334], [1.693, 5.291, 24.334], [0.49, 2.884, 24.334], [4.502, 5.692, 24.334], [1.292, 9.705, 24.334], [0.088, 7.298, 24.334], [-1.116, 4.89, 24.334], [-0.313, 11.712, 24.334], [-1.517, 9.304, 24.334], [-2.721, 6.896, 24.334], [3.298, 3.285, 24.334], [-3.122, 11.31, 24.334], [0.891, 14.119, 24.334]]}, "structure_relaxed_by_DFT": {"cell_angstrom": [[5.217, 5.217, 0.0], [-5.217, 10.433, 0.0], [0.0, 0.0, 29.834]], "elements": ["O", "O", "O", "O", "O", "O", "Ca", "Ca", "Ca", "W", "W", "W", "O", "O", "O", "O", "O", "O", "O", "O", "O", "O", "O", "O", "Ca", "Ca", "Ca", "W", "W", "W", "O", "O", "O", "O", "O", "O", "O", "O", "O", "O", "O", "O", "Ca", "Ca", "Ca", "W", "W", "W", "O", "O", "O", "O", "O", "O", "O", "O", "O", "O", "O", "O", "Ca", "Ca", "Ca", "W", "W", "W", "O", "O", "O", "O", "O", "O", "Ru", "Ru", "Ru", "Ru", "Ru", "Ru", "Ru", "Ru", "Ru", "Ru", "Ru", "Ru", "Ru", "Ru", "Ru", "Ru", "Ru", "Ru", "Ru", "Ru", "Ru", "Ru", "Ru", "Ru", "Ru", "Ru", "Ru", "Ru", "Ru", "Ru", "Ru", "Ru", "Ru", "Ru", "Ru", "Ru", "Ru", "Ru", "Ru", "Ru", "Ru", "Ru", "Ru", "Ru", "Ru", "Ru", "Ru", "Ru", "Ru", "Ru", "Ru", "Ru"], "positions_angstrom": [[-1.148, 11.318, 5.5], [4.069, 6.101, 5.5], [-1.148, 6.101, 5.5], [1.153, 4.341, 5.501], [1.153, 9.557, 5.501], [-4.063, 9.557, 5.501], [2.61, 2.612, 6.505], [2.61, 7.829, 6.505], [-2.606, 7.829, 6.505], [0.002, 0.004, 6.503], [0.002, 5.221, 6.503], [0.002, 10.437, 6.503], [-0.913, 14.364, 7.402], [-0.913, 3.931, 7.402], [-0.913, 9.147, 7.402], [0.915, 1.295, 7.402], [0.915, 6.512, 7.402], [0.915, 11.728, 7.402], [-1.743, 11.683, 8.287], [3.473, 6.466, 8.287], [-1.743, 6.466, 8.287], [1.745, 3.975, 8.285], [1.745, 9.191, 8.285], [-3.472, 9.191, 8.285], [0.001, 2.611, 9.237], [0.001, 7.827, 9.237], [0.001, 13.044, 9.237], [-2.607, 10.436, 9.245], [2.61, 5.219, 9.245], [-2.607, 5.219, 9.245], [3.867, 4.403, 10.221], [-1.349, 4.403, 10.221], [-1.349, 9.62, 10.221], [-3.867, 11.247, 10.221], [1.349, 6.03, 10.221], [1.349, 11.247, 10.221], [1.322, 3.426, 11.107], [1.307, 8.646, 11.108], [-3.893, 8.641, 11.093], [-1.318, 12.219, 11.106], [3.891, 6.997, 11.079], [-1.316, 6.996, 11.098], [0.003, -0.009, 12.101], [-0.006, 5.211, 12.12], [0.01, 10.436, 12.117], [2.61, 2.605, 12.04], [2.604, 7.811, 12.018], [-2.601, 7.825, 12.026], [-3.399, 11.765, 13.007], [1.796, 6.565, 13.001], [1.86, 11.755, 13.007], [3.404, 3.873, 13.011], [-1.84, 3.869, 12.995], [-1.765, 9.071, 12.985], [0.813, 3.814, 14.067], [0.723, 9.085, 14.258], [-4.344, 9.077, 14.014], [-0.812, 11.828, 14.093], [4.38, 6.531, 14.0], [-0.66, 6.427, 14.229], [-2.545, 10.417, 14.776], [2.554, 5.223, 14.78], [-2.606, 5.188, 14.808], [-0.028, 2.549, 15.016], [-0.027, 7.778, 15.232], [0.039, 13.089, 15.048], [1.276, 1.514, 15.788], [1.46, 6.904, 16.028], [1.422, 12.141, 15.76], [-1.224, 14.2, 15.8], [-1.453, 3.427, 15.726], [-1.607, 8.538, 15.774], [2.954, 6.223, 17.873], [1.804, 3.812, 17.88], [0.692, 1.41, 17.796], [4.509, 4.183, 17.8], [1.381, 8.258, 17.787], [0.239, 5.812, 17.834], [-1.039, 3.414, 17.759], [-0.219, 10.243, 17.875], [-1.408, 7.832, 17.755], [2.606, 10.635, 17.912], [-1.824, 12.206, 17.862], [-2.962, 9.828, 17.918], [1.014, 12.633, 17.746], [2.91, 7.76, 19.92], [1.704, 5.336, 19.912], [0.481, 2.92, 19.884], [4.499, 5.743, 19.84], [1.288, 9.753, 19.916], [0.097, 7.345, 19.892], [-1.09, 4.94, 19.854], [-0.307, 11.772, 19.881], [-1.489, 9.346, 19.91], [-2.71, 6.956, 19.907], [3.313, 3.339, 19.933], [-3.107, 11.361, 19.903], [0.868, 14.165, 19.886], [3.033, 6.235, 22.026], [1.829, 3.828, 22.026], [0.626, 1.42, 22.026], [4.638, 4.229, 22.026], [1.428, 8.242, 22.026], [0.224, 5.834, 22.026], [-0.98, 3.426, 22.026], [-0.177, 10.248, 22.026], [-1.381, 7.84, 22.026], [2.632, 10.649, 22.026], [-1.782, 12.254, 22.026], [-2.986, 9.847, 22.026], [1.027, 12.656, 22.026], [2.899, 7.706, 24.153], [1.696, 5.299, 24.153], [0.492, 2.891, 24.153], [4.504, 5.7, 24.153], [1.294, 9.713, 24.153], [0.09, 7.305, 24.153], [-1.113, 4.898, 24.153], [-0.311, 11.719, 24.153], [-1.514, 9.312, 24.153], [-2.718, 6.904, 24.153], [3.301, 3.292, 24.153], [-3.12, 11.318, 24.153], [0.893, 14.127, 24.153]]}, "notes_on_the_results": {"warnings": ["The ceramic's top, from which the height is taken, is at its highest O, and 0.22 Å above the bare face's. Of the atoms in its outer 1 Å, 1 of 6 O has risen by 0.22 Å and 3 of 3 W have risen by 0.21 to 0.43 Å. The rest have kept their heights within 0.1 Å."]}, "run_times": ["search of a film's placings with PET-MAD (124 atoms): 148 s on 16 vCPUs (AMD EPYC).", "r²SCAN+rVV10 relaxation of a slab, 5 runs (52 to 124 atoms): 47 to 583 s each on 16 vCPUs (AMD EPYC).", "r²SCAN+rVV10 levels of a slab (124 atoms): 163 s on 16 vCPUs (AMD EPYC)."]}